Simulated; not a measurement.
{"property": "local vibrational modes of a defect", "host": "germanium", "formula": "Ge", "defect": "N on a site of Ge paired with an interstitial H", "symbol": "N_Ge–H_i", "charge": "0", "space_group_of_the_host": "Fd-3m", "series": ["Local modes of an interstitial H paired with another defect, in germanium", "Local modes of N_Ge–H_i in germanium, by charge", "Local modes of N_Ge–H_i(0) across hosts"], "method": "Every value is calculated by DFT, and not measured, in the plane-wave PAW program VASP 6.6.1, and is in the meta-GGA r²SCAN unless it's under another method's name. The cell has 64 sites, on the measured lattice (at 298 K, doi:10.1107/S0021889875010965), with a shifted 2×2×2 k-mesh, a cutoff of 500 eV and the PAW files Ge_d, H_GW and N_GW_new. Each run began with a rough one in PBEsol. The form and spin that it starts from were the lowest at this charge in HSE06, in a search of many sites, shapes and spins in our DFT code, on an earlier build, in which this charge is stable for some Fermi levels. That leaves out states whose carrier spreads into the host's bands. Such a search misses a lower form in about 4% of cases. r²SCAN relaxed that start, and moved each light atom (H#1 and N#2) by ±0.02 Å along three axes. The other force constants began as the perfect supercell's in r²SCAN, with guessed springs for new bonds. Those that a local mode needs were then calculated, by further moves along it, until at least 95% of it lay along calculated moves. That analysis is by our own code. To compare methods, r²SCAN, the screened hybrid HSE06 and the GGAs PBEsol and RPBE were each set to relax the defect in a cell of 64 sites with one k-point, and to move it there along the highest of those modes, up to three (only the highest of a degenerate set), allowing for a small change in their shape. All keep that one lattice. Each method's own would change its values. A stretch's anharmonic levels solve Schrödinger's equation on r²SCAN's curve along that mode alone. That leaves out its coupling to bends, rotation and the neighbours' own motion, which matters most for H between two atoms or in a strong hydrogen bond. There is no dispersion term, spin–orbit coupling, temperature or zero-point expansion of the lattice.", "lab_check": "For modes of H, r²SCAN passed a check against 43 measured lines, mostly stretches, in Si, Ge, III–V and II–VI compounds and oxides. Taking the anharmonic fundamental where one is given, it was 3.3% off on average and 12% at worst, and its changes between defects in one host were 15% off, with the right sign in all 61 that were over 3%. Ten of those stretches have only a harmonic value, which was 5% too high on average. With the same anharmonic shifts, HSE06 was about 4% off (mostly too high), PBEsol 6% (mostly too low) and RPBE 3%. For modes of heavier atoms, r²SCAN passed a check against 45 measured lines in semiconductors, with none in an oxide. It found no mode for one. Its harmonic values of the rest were 2.0% off on average and 9% at worst, and its changes between defects in one host were 8% off, with the right sign in 269 of the 270 that were over 3%. HSE06 was about 2% off, and PBEsol and RPBE 3 to 4% too low. Over both H and heavier atoms, 45 isotope shifts were 4.6% off. Most of the measured lines were read in abstracts, reviews and tables, and no mode in a gap of the host's bands was among them.", "known_error": "No larger cell was tried in this host. In silicon, a cell of this size with this k-mesh mostly gave wavenumbers up to 3% lower than one of 216 sites, and another structure for H beside Pt or Ag. Harder PAW files at 950 eV changed 115 defects' modes by 0.5% on average and 7% at most. Moving every atom changed three defects' by at most 0.2%. A mode near a band's edge can count as local in one cell and not in another, and one can be missed if it's weakly localised, above all in a gap, or if it lies mostly on a displaced neighbour. Under 1,000 cm⁻¹ HSE06's values, which come from its forces, are now and then rough. ", "definitions": "A local mode here lies outside the perfect crystal's phonon bands (over 1% above their top, or in a gap and 2.5% clear of them), and has at least 30% of its kinetic energy on the light atoms and their neighbours. The defect's other atoms may have modes of their own, which are given apart, and only where they were calculated and lie over 2% above the bands. The point group is that of the atoms within about 3 Å of the defect, to 0.05 Å. Modes that it makes degenerate are given as one, at their mean, since the cell's shape and its k-points can split them, and can lower the point group too. Wavenumbers are harmonic unless they're called anharmonic, and are for each element's commonest isotope. Whether a mode shows in infrared absorption or Raman scattering isn't calculated. A light atom's force constants and own wavenumbers are with every other atom held, along its three principal axes, and aren't lines of a spectrum. Its quartiles are those of the wavenumbers among which its kinetic energy along that axis is shared once all atoms move. Inside the host's bands these are rough, since they rest mostly on the perfect crystal's force constants, and are no sharp lines. A small v is a vacancy.", "structure_in_r²SCAN": {"shape": "One H lies between the sites, with 1 N at 1.06 Å and 1 Ge at 2.05 Å. One N lies 0.65 Å from a 4-fold site of Ge, with 1 H at 1.06 Å and 3 Ge at 2.09 Å. Those two atoms are 1.06 Å apart.", "point_group": "C3v", "atoms_Å": {"H#1": "0.000 0.000 0.000", "N#2": "-0.609 -0.609 -0.610", "Ge#3": "0.910 -1.620 -1.620", "Ge#4": "-1.620 0.910 -1.620", "Ge#5": "-1.620 -1.620 0.910"}, "largest_force_left_eV/Å": 0.003}, "electrons_in_r²SCAN": {"net_spin_μB": 0, "least_gap_within_one_spin_at_the_k_point_eV": 0.35, "energies_of_other_net_spins_above_it_unrelaxed_with_64_sites_and_one_k_point_eV": {"2 μB": 0.77}}, "top_of_the_host's_phonon_bands_in_r²SCAN": "297 cm⁻¹, from the force constants of a perfect cell of 216 sites.", "local_modes": [{"r²SCAN_wavenumber_cm⁻¹": 2665, "degeneracy": 1, "lies": "798% above the host's phonon bands", "motion": "It mainly stretches N#2–H#1.", "shares_of_its_kinetic_energy": {"H#1": 0.93, "N#2": 0.07}, "moves_for_a_longest_of_1": {"H#1": "0.58 0.58 0.58", "N#2": "-0.04 -0.04 -0.04"}, "changes_of_bonds_with_those_moves": {"H#1–N#2": 1.07}, "direction_of_H#1's_move": "0° from a ⟨111⟩ direction", "isotopes_in_r²SCAN": [{"change": "D in place of H at H#1", "wavenumber_cm⁻¹": 1950, "shift_cm⁻¹": -714.6, "ratio_of_H's_to_D's": 1.366}, {"change": "¹⁵N in place of ¹⁴N at N#2", "wavenumber_cm⁻¹": 2658, "shift_cm⁻¹": -6.1}], "anharmonic_in_r²SCAN": {"fundamental_cm⁻¹": "not given, as the stretch pulls on the neighbours too hard for one coordinate to describe it, which makes its harmonic value rough too", "change_in_N#2–H#1_in_Å_and_energy_in_eV": ["-0.295 2.703", "-0.148 0.423", "0.000 0.000", "0.148 0.165", "0.295 0.391", "0.443 0.529", "0.591 0.664", "0.738 1.019"]}, "by_method_with_64_sites_and_one_k_point_cm⁻¹": {"r²SCAN": 2657, "HSE06": 2755, "PBEsol": 2595, "RPBE": 2643}, "methods'_range_as_%_of_their_mean": 6.0}, {"r²SCAN_wavenumber_cm⁻¹": 1080, "degeneracy": 2, "split_in_this_cell_into_cm⁻¹": [1080, 1079], "lies": "264% above the host's phonon bands", "motion": "H#1 moves across its bond to N#2: a bend, or wag.", "shares_of_its_kinetic_energy": {"H#1": 0.97, "N#2": 0.03}, "isotopes_in_r²SCAN": [{"change": "D in place of H at H#1", "wavenumber_cm⁻¹": 778, "shift_cm⁻¹": -301.4, "ratio_of_H's_to_D's": 1.387}, {"change": "¹⁵N in place of ¹⁴N at N#2", "wavenumber_cm⁻¹": 1078, "shift_cm⁻¹": -1.1}], "by_method_with_64_sites_and_one_k_point_cm⁻¹": {"r²SCAN": 1071, "HSE06": 1099, "PBEsol": 998, "RPBE": 1018}, "methods'_range_as_%_of_their_mean": 9.7}, {"r²SCAN_wavenumber_cm⁻¹": 428, "degeneracy": 1, "lies": "44% above the host's phonon bands", "shares_of_its_kinetic_energy": {"N#2": 0.83, "H#1": 0.06}, "moves_for_a_longest_of_1": {"H#1": "0.58 0.57 0.58", "N#2": "0.57 0.57 0.57", "Ge#3": "-0.01 -0.05 -0.05", "Ge#4": "-0.05 -0.01 -0.05", "Ge#5": "-0.05 -0.05 -0.01"}, "changes_of_bonds_with_those_moves": {"N#2–Ge#3": 0.17, "N#2–Ge#4": 0.18, "N#2–Ge#5": 0.18}, "direction_of_N#2's_move": "0° from a ⟨111⟩ direction", "isotopes_in_r²SCAN": [{"change": "D in place of H at H#1", "wavenumber_cm⁻¹": 415, "shift_cm⁻¹": -12.7, "ratio_of_H's_to_D's": 1.031}, {"change": "¹⁵N in place of ¹⁴N at N#2", "wavenumber_cm⁻¹": 416, "shift_cm⁻¹": -12.1}], "by_method_with_64_sites_and_one_k_point_cm⁻¹": {"r²SCAN": 431, "HSE06": 441, "PBEsol": 413, "RPBE": 420}, "methods'_range_as_%_of_their_mean": 6.5}, {"r²SCAN_wavenumber_cm⁻¹": 397, "degeneracy": 2, "split_in_this_cell_into_cm⁻¹": [397, 397], "lies": "34% above the host's phonon bands", "shares_of_its_kinetic_energy": {"N#2": 0.86, "Ge#3": 0.03, "Ge#4": 0.03, "Ge#5": 0.03, "H#1": 0.03}, "isotopes_in_r²SCAN": [{"change": "D in place of H at H#1", "wavenumber_cm⁻¹": 392, "shift_cm⁻¹": -5.5, "ratio_of_H's_to_D's": 1.014}, {"change": "¹⁵N in place of ¹⁴N at N#2", "wavenumber_cm⁻¹": 386, "shift_cm⁻¹": -11.5}]}], "light_atoms_in_r²SCAN": [{"atom": "H#1", "neighbours_Å": {"N#2": 1.055}, "principal_axes": [{"axis": "-0.58 -0.58 -0.58", "force_constant_eV/Å²": 24.5, "own_wavenumber_cm⁻¹": 2573, "quartiles_cm⁻¹": [2660, 2660, 2660]}, {"axis": "0.28 -0.80 0.52", "force_constant_eV/Å²": 4.19, "own_wavenumber_cm⁻¹": 1063, "quartiles_cm⁻¹": [1080, 1080, 1080]}, {"axis": "-0.77 0.14 0.63", "force_constant_eV/Å²": 4.19, "own_wavenumber_cm⁻¹": 1063, "quartiles_cm⁻¹": [1080, 1080, 1080]}], "harmonic_zero_point_energy_saved_by_D_meV": 83}, {"atom": "N#2", "neighbours_Å": {"H#1": 1.055, "Ge#3": 2.086, "Ge#4": 2.086, "Ge#5": 2.087}, "principal_axes": [{"axis": "-0.58 -0.58 -0.58", "force_constant_eV/Å²": 33.2, "own_wavenumber_cm⁻¹": 803, "quartiles_cm⁻¹": [430, 430, 430]}, {"axis": "-0.72 0.70 0.02", "force_constant_eV/Å²": 9.03, "own_wavenumber_cm⁻¹": 419, "quartiles_cm⁻¹": [400, 400, 400]}, {"axis": "-0.39 -0.42 0.82", "force_constant_eV/Å²": 9.0, "own_wavenumber_cm⁻¹": 418, "quartiles_cm⁻¹": [400, 400, 400]}]}], "bonds_by_method_with_64_sites_and_one_k_point_Å": {"H#1–N#2": {"r²SCAN": 1.058, "HSE06": 1.052, "PBEsol": 1.071, "RPBE": 1.062}}, "host_crystal": {"primitive_cell_Å": ["0.0000 2.8289 -2.8289", "-2.8285 -2.8288 0.0000", "0.0000 2.8289 2.8289"], "supercell_matrices": {"64 sites": [[2, 4, 2], [2, 0, 2], [2, 0, -2]]}}, "run_times": ["r²SCAN relaxation, force constants and local modes, in VASP, in the small cell, on a 2×2×2 k-mesh (65 atoms): 8,579 s on 32 vCPUs (AMD EPYC).", "r²SCAN relaxation and displacements, in VASP, in the small cell (65 atoms): 1,784 s on 16 vCPUs (AMD EPYC).", "HSE06 relaxation and displacements, in VASP, in the small cell (65 atoms): 3,801 s on 32 vCPUs (AMD EPYC).", "PBEsol relaxation and displacements, in VASP, in the small cell (65 atoms): 1,027 s on 16 vCPUs (AMD EPYC).", "RPBE relaxation and displacements, in VASP, in the small cell (65 atoms): 660 s on 16 vCPUs (AMD EPYC).", "r²SCAN single point at another spin, in VASP, in the small cell (65 atoms): 160 s on 32 vCPUs (Intel Xeon)."]}